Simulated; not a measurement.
{"formula": "Pb3O(OH)2I2", "space_group": "C2/m", "property": "surface energy and band edges", "of": {"face": "(0 0 1)", "termination": "I, with Pb at 0.65 Å beneath it as cut"}, "method": {"name": "r²SCAN on a slab, with HSE06 for the band edges that are marked so", "program": "dft", "known_error": "In our tests on ten faces, ionisation energies were on average 0.4 eV off in HSE06 and 0.8 in r²SCAN, and up to 1.1 and 1.7 too low (MgO), and seven faces' affinities 0.3 and 0.4 eV off on average, and up to 0.9 and 1.2; the surface energy is untested."}, "notes": ["The cut breaks 4.9 Pb–I (3.26 Å) bonds per nm², for the two new faces together.", "The slab is bare and stoichiometric. A learned potential (PET-OMat) chose its cut and starting positions, from which r²SCAN relaxed it, with its middle held. A reconstruction may have been missed.", "The remaining notes are on the crystal's structure and ground state.", "The gap in r²SCAN is typically 20 to 30% too narrow, by our tests.", "With spin–orbit coupling a gap in r²SCAN is usually too narrow, so it needn't be nearer the real one than the gap without."], "caution": "Some of these results are doubtful; see the notes after them.", "values": {"surface_energy_J_per_m2": 0.14, "ionisation_energy_eV": 5.93, "electron_affinity_eV": 3.23, "ionisation_energy_hse06_eV": 6.26, "electron_affinity_hse06_eV": 3.09, "gap_at_face_eV": 2.7, "tensile_surface_stress_averaged_over_directions_N_per_m": 0.4, "outer_atoms_move_out_from_slab_middle_A": {"I": -0.18}}, "structure": {"cell": {"a": 13.623, "b": 6.027, "c": 12.373, "beta": 106.72}, "sites": [["Pb", "4i", 0.0613, 0, 0.889], ["Pb", "4i", 0.2027, 0, 0.351], ["Pb", "4i", 0.3818, 0, 0.8866], ["O", "4g", 0, 0.2485, 0], ["O", "8j", 0.0717, 0.238, 0.2486], ["H", "8j", 0.0362, 0.3018, 0.2984], ["I", "4i", 0.1549, 0, 0.5942], ["I", "4i", 0.2879, 0, 0.1331]], "relaxed_in": "r²SCAN", "starting_structure": "a calculated one from the Open Quantum Materials Database", "slab": {"atoms": 40, "thickness_A": 23.7, "surface_cell": {"a": 6.03, "b": 7.45, "gamma": 113.9}}}, "ground_state": {"method": "r²SCAN", "program": "dft", "energy_above_hull_meV_per_atom": 15, "magnetic_order": "none"}, "notes_on_the_results": {"notes": ["The face is weakly bound and r²SCAN lacks long-range dispersion forces, so its surface energy may be too low.", "The values leave out spin–orbit coupling, which takes the crystal's gap from 2.70 to 2.43 eV, and can move both band edges.", "Another cut of this face gives 0.13 J/m²."]}, "run_times": {"this_property": ["The learned potential PET-OMat, first guess at the structure, which DFT may not use (20 atoms): 9 s on 4 vCPUs (Intel Xeon).", "The learned potential PET-OMat, screening and relaxations of candidate slabs, 3 runs (at most 128 atoms): from 79 s (1 face) to 11 min (15 faces) on 16 vCPUs (Intel Xeon), summing to 14 min.", "r²SCAN relaxation in a fixed cell, 8 runs (cell with vacuum): from 14 s (20 atoms, 9 k-points, 7 steps) to 82 s (40 atoms, 9 k-points, 14 steps) on 16 vCPUs (Intel Xeon), summing to 6.3 min.", "r²SCAN single point, 6 runs (cell with vacuum): from 17 s (40 atoms, 8 k-points) to 35 s (60 atoms, 8 k-points) on 16 vCPUs (Intel Xeon), summing to 2.4 min.", "r²SCAN single point, 8 runs: from 7 s (20 atoms, 4 k-points, cell with vacuum) to 47 s (20 atoms, 48 k-points) on 4 vCPUs (Intel Xeon), summing to 4.2 min.", "r²SCAN single point with band energies, 3 runs (cell with vacuum): from 24 s (40 atoms, 16 k-points, bands at 13 k-points) to 1.7 min (60 atoms, 8 k-points, bands at 14 k-points) on 16 vCPUs (Intel Xeon), summing to 2.7 min.", "r²SCAN single point with band energies, 2 runs (20 atoms, bands at 1 k-point): 22 s (25 k-points) and 25 s (24 k-points) on 4 vCPUs (Intel Xeon).", "HSE06 single point with band energies (20 atoms, 24 k-points, bands at 3 k-points): 24 s on 32 vCPUs (Intel Xeon).", "HSE06 single point, 3 runs (cell with vacuum): from 18 s (20 atoms, 4 k-points) to 32 s (40 atoms, 2 k-points) on 16 vCPUs (Intel Xeon), summing to 69 s.", "Together these used 7.7 vCPU-hours.", "These runs were for 5 cuts of its faces together."]}}